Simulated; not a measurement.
{"formula": "Sn3N4", "space_group": "Fd-3m", "property": "doping limits", "method": {"name": "r²SCAN supercells of the charged native defects, at one k-point, corrected for their size, and set against HSE06's band edges", "program": "VASP 6.6.1, with our DFT code for the band edges and the permittivity, and pydefect 0.10.1 for the correction", "known_error": "Where two crystals' limits differed by 0.75 eV or more, the one with the lower value had reached the higher measured carrier density in 26 of 26 p-type pairs, mostly against three oxides, and 36 of 47 n-type ones, and in wide gaps the limits can be too hopeful by 0.7 eV or more."}, "notes": ["The limits are from vacancies of Sn and N; interstitial Sn and N; the antisites N on Sn and Sn on N. Net charges are in brackets, with any spin. With its electrons paired, each is taken at its usual charges, or, if it has none, at growing charges of both signs, up to one that is too great for it, and beyond 4 only as far as its ions' full charges lead. Unpaired electrons are tried where one of those states has a level for them. A listed state needn't be the defect's stable one anywhere in the gap, and at a high charge may include carriers that the host traps beside it. The supercell has 84 atoms, and its images lie 11.1 Å apart. There, at one mean-value k-point, away from Γ, VASP relaxed 89 defect structures with PBEsol, and then, with r²SCAN, each defect's best at each charge that it held. A relaxation stops, often at its first step in the second functional, once it is predicted to gain under 4 meV more in the first or 8 meV in the second, and that gain is counted. One that runs out of steps may have up to 50 meV left. The size correction (after Kumagai and Oba) uses a static permittivity of 15.4.", "A limit is the Fermi level at which the first of these native defects costs nothing, and says nothing of whether a dopant dissolves or is shallow."], "structure": {"origin_choice": 2, "cell": {"a": 9.037}, "sites": [["Sn", "8a", 0.125, 0.125, 0.125], ["Sn", "16d", 0.5, 0.5, 0.5], ["N", "32e", 0.259, 0.259, 0.259]], "relaxed_in": "r²SCAN", "starting_structure": "a calculated one from the Materials Project"}, "values": {"host_band_gap_eV": 1.64, "p_type_limit_above_valence_band_eV": 0.53, "n_type_limit_below_conduction_band_eV": -1.97, "growth_for_these_limits": "the only one that competing phases leave"}, "ground_state": {"method": "r²SCAN", "program": "our DFT code", "energy_above_hull_meV_per_atom": 89, "magnetic_order": "none"}, "notes_on_the_results": {"notes": ["Aligned by the mean electrostatic potential, HSE06's valence-band top lies 0.55 eV below r²SCAN's, and its conduction-band bottom 0.13 eV above r²SCAN's, whose gap is 0.96 eV with the supercell's settings. These values leave out spin–orbit coupling, which hardly changes the ground state's gap. The chemical potentials are bounded by the crystal's competing phases, calculated in our DFT code with r²SCAN at 0 K, and by N₂ at 1000 K and 1 bar, with free energies from CODATA and the NIST-JANAF tables. Any lower form of its own formula is ignored. These energies put the crystal 80 meV per atom above its competing phases of other formulas, so it is taken as level with them, which narrows the chemical potentials' range or fixes them. No growth is in equilibrium with so unstable a crystal. Its own atoms' chemical potentials are on average 0.08 eV higher than those that are used, and one element's may be many times that, which could shift a limit either way.", "p-type limit: 0.53 eV, counted from the valence-band top into the gap. With the Fermi level there, the N vacancy (3+) costs nothing. This is with chemical potentials, counted from the elements at 0 K, of 0.00 eV for Sn and 0.00 eV for N, in equilibrium with elemental Sn. By these energies the crystal can't form from N₂ at 1000 K and 1 bar (−1.03 eV for N).", "In that growth, with the Fermi level at the valence-band top, the formation energies, in the order in which the donors would pin it, are −1.59 eV for the N vacancy (3+), −1.02 eV for the N vacancy (2+, spin 1/2), −0.26 eV for the N vacancy (+), −1.01 eV for Sn on N (5+), 0.29 eV for Sn on N (4+, spin 1/2), 0.42 eV for interstitial N (3+), 1.01 eV for interstitial Sn (4+), 1.31 eV for Sn on N (3+), 1.19 eV for interstitial N (2+, spin 1/2), 4.42 eV for N on Sn (3+, spin 1), 3.19 eV for Sn on N (2+, spin 1/2), 3.31 eV for interstitial Sn (2+), 3.32 eV for N on Sn (2+, spin 1/2), 2.29 eV for interstitial N (+, spin 1), 4.27 eV for N on Sn (+) and 5.15 eV for Sn on N (+, spin 1). Where a defect costs more at a greater charge, by these energies it never takes that charge with the Fermi level in the gap. Around the N vacancy (3+), its 4 nearest Sn (at first 2.10 to 2.18 Å away) move by 0.2 to 0.5 Å outwards.", "n-type limit: −1.97 eV, counted from the conduction-band bottom into the gap, and so inside the band. Only with the Fermi level there would the Sn vacancy (4−) cost nothing. This is in the same growth.", "In that growth, with the Fermi level at the conduction-band bottom, the formation energies, in the order in which the acceptors would pin it, are 7.86 eV for the Sn vacancy (4−), 7.47 eV for the Sn vacancy (3−, spin 1/2), 2.99 eV for the N vacancy (−), 9.44 eV for N on Sn (3−), 9.60 eV for interstitial N (3−), 10.10 eV for Sn on N (3−), 7.80 eV for interstitial N (2−, spin 1/2), 7.94 eV for N on Sn (2−, spin 1/2), 8.97 eV for Sn on N (2−, spin 1/2), 4.74 eV for interstitial N (−), 6.37 eV for N on Sn (−) and 7.90 eV for Sn on N (−, spin 1). Where a defect costs more at a greater charge, by these energies it never takes that charge with the Fermi level in the gap. Around the Sn vacancy (4−), its 6 nearest N (at first 2.18 Å away) move about 0.2 Å outwards.", "N on Sn (4+), Sn on N (7+) and Sn on N (6+) are left out, since each doesn't hold that charge here, and takes electrons from the valence band or from distant atoms. Interstitial Sn (3+), the N vacancy (3−), the N vacancy (2−), N on Sn (5−) and N on Sn (4−) are left out, since each doesn't hold that charge here, and gives electrons to the conduction band or to distant atoms. Whether a defect holds a charge was tested only in PBEsol or r²SCAN, so a state that is left out might be held with the Fermi level between r²SCAN's band edge and HSE06's. Both limits lie beyond r²SCAN's own band edges, so such a state could pin the Fermi level sooner. A hole or an electron in a wide orbital that is made of a band's own states is taken to move with that band's edge from r²SCAN to HSE06. The formation energies above include that change, which is 0.26 eV for the N vacancy (−) and 0.13 eV for Sn on N (2−, spin 1/2). Far inside a band, a charge state that wasn't calculated can form first. So may one that the defect doesn't hold at the band's edge. Such a limit can therefore be too hopeful, by up to about 1 eV.", "The remaining notes are on the crystal's structure and ground state.", "At its size, the gap in r²SCAN is typically 20 to 40% too narrow, by our tests, and can be under half the real one."]}, "run_times": {"this_property": ["Our DFT code, HSE06 single point with band energies (14 atoms, 5×5×5 k-mesh, bands at 1 k-point): 50 s on 16 vCPUs (AMD EPYC).", "Our DFT code, r²SCAN single point with band energies (14 atoms, 5×5×5 k-mesh, bands at 4 k-points): 6 s on 4 vCPUs (AMD EPYC).", "Our DFT code, r²SCAN DFPT Γ-point phonons, permittivity and Born charges with their ground state (14 atoms, 5×5×5 k-mesh, 7×7×7 k-mesh for the density and further k-points of its own for the field's response): 85 s on 4 vCPUs (AMD EPYC 9R45).", "pydefect, finite-size charge corrections, 122 runs: 2 to 3 s each on 4 vCPUs (AMD EPYC), summing to 5.0 min.", "Its runs, timed or not, include those on the perfect crystal, and any on an element, but not those behind its hull of competing phases."]}}